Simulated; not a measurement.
{"material": "amorphous B₁O₁.₂₉N₀.₁₄ on monolayer MoSe₂", "family": "amorphous insulators on monolayer channels", "design": {"channel": "MoSe2", "host": "B", "guest": null, "share": 0.4, "nitrogen": 0.1}, "what": "one periodic stack of amorphous B₁O₁.₂₉N₀.₁₄ and monolayer MoSe₂, with two interfaces", "formula": "Mo12B66H8N10O88Se24", "method": "A stack is periodic, with one perfect trigonal prismatic sheet of 12 formula units between the two faces of a film of the insulator. The film was melted and quenched alone by the learned potential PET-MAD, with every mass set to 25 u, and four hydrogens on each face, which extra anions balance (two H₂O in an oxide). Restraints kept it within 21 Å, the anions apart, and each hydrogen on an anion near its face. That potential, with D3's dispersion, laid the sheet on the film and set the stack's height. Then r²SCAN+rVV10 relaxed its atoms for up to about eight steps at Γ, and r²SCAN at one other k-point lined up the sheet and the film's middle by the potentials at their atoms. The insulator's edges are medians over 6 cells of the glass alone, which PET-MAD quenched and r²SCAN relaxed. They are from PBE0 with 1/ε∞ of exact exchange, in one snapshot of PET-MAD's zero-point and 300 K vibrations. The sheet is cut from the 2H crystal, as r²SCAN+rVV10 relaxes that. Its edges are the free sheet's in HSE06, each moved as spin–orbit coupling moves r²SCAN's. The code is our DFT code, but for the crystal, the spin–orbit shifts and the glass's ε∞, which are VASP's. VASP is version 6.6.1, in our patched build r9 for the channel, and its unpatched build for the permittivity. Stacks and cells of the glass are tested by their structures, with limits of our own, and those that fail are left out of the means. A stack fails if its film flew apart in the melt, if its film is polarised, if it holds a molecule of N₂, or if it partly crystallised. A cell of the glass fails for either of the last two reasons, and also counts as partly crystallised if neighbouring cations' bond-order vectors q₆ overlap by over 0.5 on average. One with a bond between two anions is also run in r²SCAN on 2×2×2 k-points, and fails unless it has a gap of at least 0.5 eV there. Any that fail several tests are counted under only one. The method's own check against measurements was made without these tests. A film counts as polarised if its ions' formal charges, such as −2 for O, add up to a dipole of over 15 e Å, or if its potential varies by over 1 eV with depth. That potential is r²SCAN's at the atoms, less the bulk glass's, averaged over each of six layers 3 Å deep, and without the part that the two surfaces share in the median of this design's films. In 1 of the 6 cells of the glass that count, the relaxation stopped with a force of over 0.1 eV/Å left. The largest is 0.14 eV/Å.", "check_against_measurements": {"summary": "This method failed its check, against 20 barriers for holes by photoemission on MoS₂ and WS₂ of one or more layers. A change of insulator was 1.31 eV off (root mean square), where 0.5 was allowed and predicting no change gives 1.28. The values were 1.0 eV off, and the worst, one each of TiO₂ and ZnO, 2.5 eV. Three changes of channel on silica were 0.95 eV off, against 0.57. Six conduction edges by internal photoemission were from 0.4 eV too low to 1.4 eV too high. These figures are from before hydrogen was tethered to the anions in the melt. The channel's gap, which the barrier for electrons subtracts, is unchecked, as are the density, the permittivity and the bonds.", "properties": {}}, "caveats": ["A stack has a gap if r²SCAN gives it over 0.3 eV at its one k-point. The others are averaged in, and the mean is unsound if they are the majority.", "By our own rule, a cell is partly crystallised if its cations' strongest Bragg peak is over half a perfect crystal's. Glassy ones have 0.15 to 0.4 of it, and some lie between.", "The hybrid's gaps of these glasses can miss those of real films by about 2 eV either way. Silica's is 9.9 eV against a measured 8.9 (Afanas'ev and Stesmans, 2000).", "The quick quench leaves defects in some films, such as molecules of water, or silicon with under four anions."], "caution": "Some of these results are doubtful; see the notes after them.", "this_stack": {"electron_barrier_ev": 2.821, "hole_barrier_ev": 4.702, "r2scan_gap_at_one_k_point_ev": 2.001}, "mean_of_all_stacks": {"electron_barrier_ev": 3.299, "hole_barrier_ev": 4.225, "percent_with_a_gap": 100.0}, "stacks_in_the_mean": "8 of 16", "partly_crystallised": false, "strongest_bragg_peak_of_the_cations": 0.152, "closest_pair_across_without_hydrogen": {"atoms": "Se–O", "angstrom": 3.03}, "hydrogens_on_no_anion": 0, "oxygens_with_two_or_more_hydrogens": 0, "quench_ps": 14.7, "structure_from_learned_potential": {"lattice_angstrom": [[11.46, 0.0, 0.0], [-5.73, 9.924, 0.0], [0.0, 0.0, 28.812]], "sites_fractional": [["Mo", 0.1643, 0.6597, 0.0483], ["Se", 0.8308, 0.3279, 0.9911], ["Se", 0.8319, 0.3254, 0.1057], ["Mo", 0.3319, 0.9943, 0.0473], ["Se", 0.9945, 0.6562, 0.9922], ["Se", 0.9978, 0.661, 0.1059], ["Mo", 0.1653, 0.1603, 0.0463], ["Se", 0.8313, 0.8264, 0.9898], ["Se", 0.8311, 0.8278, 0.105], ["Mo", 0.3321, 0.4946, 0.0471], ["Se", 0.9974, 0.1605, 0.9894], ["Se", 0.9995, 0.1602, 0.1034], ["Mo", 0.4988, 0.8276, 0.0476], ["Se", 0.1642, 0.4943, 0.9901], ["Se", 0.1651, 0.4929, 0.1051], ["Mo", 0.4988, 0.3276, 0.0472], ["Se", 0.1639, 0.9919, 0.9895], ["Se", 0.1652, 0.9946, 0.1043], ["Mo", 0.6641, 0.6603, 0.0477], ["Se", 0.3325, 0.3279, 0.9893], ["Se", 0.3314, 0.327, 0.1037], ["Mo", 0.831, 0.9934, 0.0471], ["Se", 0.4988, 0.6616, 0.9899], ["Se", 0.4975, 0.6607, 0.105], ["Mo", 0.6653, 0.1604, 0.0479], ["Se", 0.3302, 0.826, 0.9904], ["Se", 0.3324, 0.8285, 0.1052], ["Mo", 0.8294, 0.4917, 0.0492], ["Se", 0.4991, 0.1605, 0.9899], ["Se", 0.4982, 0.1609, 0.1047], ["Mo", 0.9972, 0.8265, 0.0476], ["Se", 0.666, 0.4941, 0.9906], ["Se", 0.6624, 0.4936, 0.1057], ["Mo", 0.9979, 0.3271, 0.0475], ["Se", 0.6645, 0.994, 0.99], ["Se", 0.6655, 0.9937, 0.105], ["O", 0.0166, 0.2618, 0.5372], ["O", 0.8751, 0.1292, 0.6876], ["B", 0.4048, 0.2573, 0.5367], ["O", 0.1484, 0.0159, 0.3399], ["O", 0.6326, 0.2262, 0.8646], ["B", 0.0409, 0.5897, 0.6895], ["B", 0.3801, 0.0405, 0.6807], ["B", 0.8175, 0.7052, 0.3519], ["N", 0.7379, 0.98, 0.6256], ["B", 0.7154, 0.1623, 0.757], ["B", 0.6146, 0.4121, 0.4875], ["O", 0.4769, 0.8779, 0.7683], ["O", 0.5155, 0.3294, 0.6585], ["B", 0.4305, 0.2105, 0.3333], ["B", 0.7518, 0.8464, 0.4335], ["B", 0.9502, 0.5091, 0.417], ["O", 0.5326, 0.1648, 0.2301], ["B", 0.3786, 0.9542, 0.3289], ["O", 0.1676, 0.2029, 0.869], ["B", 0.8818, 0.2396, 0.2267], ["N", 0.4457, 0.0947, 0.3436], ["O", 0.0966, 0.2034, 0.7176], ["B", 0.2669, 0.6729, 0.5942], ["O", 0.544, 0.3116, 0.3561], ["N", 0.9037, 0.1344, 0.2125], ["B", 0.0106, 0.4892, 0.3609], ["N", 0.4442, 0.7489, 0.2553], ["O", 0.9077, 0.2111, 0.6098], ["B", 0.8404, 0.1084, 0.6416], ["O", 0.454, 0.499, 0.7954], ["B", 0.5464, 0.199, 0.3742], ["O", 0.3607, 0.712, 0.5598], ["B", 0.7364, 0.0315, 0.8282], ["B", 0.0853, 0.7053, 0.8787], ["B", 0.4499, 0.0604, 0.529], ["O", 0.9333, 0.5061, 0.717], ["O", 0.9318, 0.3921, 0.3941], ["O", 0.035, 0.6061, 0.3842], ["B", 0.632, 0.1328, 0.2316], ["O", 0.6507, 0.7364, 0.2488], ["O", 0.3063, 0.6537, 0.6366], ["N", 0.2695, 0.3141, 0.2188], ["O", 0.4416, 0.3622, 0.7337], ["O", 0.5561, 0.602, 0.7239], ["O", 0.3225, 0.1362, 0.2122], ["B", 0.6506, 0.8443, 0.6447], ["N", 0.4112, 0.1424, 0.5559], ["O", 0.0141, 0.6374, 0.6501], ["B", 0.5046, 0.4877, 0.8364], ["B", 0.399, 0.8537, 0.4486], ["O", 0.0024, 0.3433, 0.7238], ["O", 0.7381, 0.8471, 0.3858], ["O", 0.9095, 0.3745, 0.5086], ["B", 0.764, 0.3265, 0.8722], ["O", 0.7315, 0.7305, 0.4534], ["O", 0.7822, 0.6503, 0.8848], ["O", 0.3872, 0.9382, 0.7041], ["O", 0.9865, 0.3587, 0.2465], ["O", 0.8125, 0.9737, 0.839], ["B", 0.8072, 0.9385, 0.3517], ["B", 0.6432, 0.6473, 0.5977], ["O", 0.9697, 0.0606, 0.7775], ["B", 0.9877, 0.165, 0.3324], ["O", 0.5004, 0.9633, 0.4255], ["B", 0.3537, 0.055, 0.8351], ["O", 0.166, 0.62, 0.7037], ["B", 0.0887, 0.1221, 0.7531], ["B", 0.4889, 0.9697, 0.7348], ["B", 0.9965, 0.1041, 0.2104], ["O", 0.4088, 0.9332, 0.5453], ["O", 0.4366, 0.0154, 0.8563], ["O", 0.6029, 0.0912, 0.7308], ["O", 0.9332, 0.2394, 0.3175], ["O", 0.4314, 0.8009, 0.4853], ["B", 0.2096, 0.6881, 0.8199], ["O", 0.5178, 0.1099, 0.4881], ["O", 0.6457, 0.023, 0.861], ["B", 0.7922, 0.5649, 0.5879], ["B", 0.3593, 0.7912, 0.7878], ["O", 0.5586, 0.5369, 0.6247], ["O", 0.7589, 0.1061, 0.7892], ["B", 0.907, 0.3816, 0.7305], ["O", 0.7332, 0.6768, 0.3142], ["B", 0.9366, 0.006, 0.8209], ["N", 0.5028, 0.365, 0.2269], ["O", 0.7753, 0.6226, 0.3893], ["B", 0.5072, 0.6786, 0.706], ["O", 0.2681, 0.8065, 0.4371], ["O", 0.7409, 0.642, 0.5712], ["O", 0.116, 0.2013, 0.3186], ["O", 0.616, 0.472, 0.8375], ["O", 0.868, 0.3036, 0.8802], ["O", 0.7141, 0.3952, 0.5081], ["O", 0.0932, 0.0757, 0.2091], ["O", 0.0467, 0.4788, 0.3173], ["O", 0.4386, 0.4881, 0.876], ["B", 0.7188, 0.7716, 0.2901], ["N", 0.367, 0.1404, 0.7075], ["O", 0.2372, 0.7942, 0.79], ["O", 0.3074, 0.2841, 0.5532], ["B", 0.1943, 0.1435, 0.3257], ["O", 0.1415, 0.6483, 0.5823], ["O", 0.6054, 0.1981, 0.4148], ["O", 0.7693, 0.9012, 0.3064], ["B", 0.3116, 0.1134, 0.755], ["O", 0.7961, 0.4584, 0.8738], ["O", 0.1226, 0.8694, 0.4011], ["O", 0.9159, 0.0599, 0.3619], ["O", 0.0827, 0.7857, 0.9056], ["B", 0.786, 0.0106, 0.5001], ["B", 0.4578, 0.2234, 0.2226], ["O", 0.2488, 0.1261, 0.6142], ["O", 0.7172, 0.4608, 0.6181], ["O", 0.3875, 0.0382, 0.6335], ["B", 0.0164, 0.2345, 0.583], ["O", 0.1026, 0.6256, 0.8499], ["B", 0.3492, 0.1005, 0.6017], ["O", 0.0216, 0.9813, 0.8468], ["B", 0.2245, 0.2128, 0.5891], ["B", 0.1503, 0.0799, 0.8574], ["O", 0.7807, 0.96, 0.4571], ["O", 0.9448, 0.8142, 0.3462], ["B", 0.2307, 0.1774, 0.213], ["O", 0.4359, 0.5433, 0.2326], ["B", 0.2806, 0.6401, 0.6828], ["B", 0.0694, 0.898, 0.3632], ["O", 0.3737, 0.6365, 0.7116], ["O", 0.5935, 0.8025, 0.6865], ["O", 0.8972, 0.5234, 0.4561], ["B", 0.0259, 0.6263, 0.6033], ["B", 0.5726, 0.0888, 0.8603], ["B", 0.7272, 0.9045, 0.5829], ["O", 0.2543, 0.0535, 0.8602], ["O", 0.8006, 0.137, 0.5013], ["O", 0.1923, 0.1039, 0.767], ["O", 0.7615, 0.2364, 0.224], ["O", 0.7729, 0.9373, 0.5391], ["N", 0.6437, 0.7703, 0.6025], ["B", 0.9055, 0.2565, 0.5163], ["B", 0.7173, 0.6168, 0.4312], ["O", 0.4861, 0.3426, 0.5034], ["O", 0.9196, 0.5974, 0.575], ["O", 0.3828, 0.093, 0.7892], ["N", 0.6033, 0.9983, 0.2408], ["O", 0.1187, 0.226, 0.6035], ["O", 0.3985, 0.9182, 0.2859], ["B", 0.5438, 0.088, 0.4439], ["O", 0.3248, 0.6789, 0.8164], ["B", 0.7278, 0.5255, 0.8652], ["B", 0.9913, 0.3592, 0.2934], ["O", 0.7846, 0.2982, 0.7495], ["B", 0.4845, 0.4878, 0.7503], ["O", 0.3287, 0.225, 0.3156], ["B", 0.4834, 0.8897, 0.261], ["B", 0.5972, 0.4437, 0.6345], ["B", 0.2254, 0.8423, 0.3976], ["B", 0.4423, 0.2826, 0.6981], ["O", 0.6399, 0.4959, 0.4513], ["B", 0.399, 0.8151, 0.5298], ["B", 0.4091, 0.4144, 0.2267], ["B", 0.8374, 0.4284, 0.491], ["B", 0.5126, 0.6761, 0.2448], ["B", 0.9898, 0.2248, 0.7094], ["O", 0.288, 0.8514, 0.3562], ["H", 0.3455, 0.6874, 0.2626], ["H", 0.6785, 0.9797, 0.233], ["H", 0.2011, 0.3448, 0.2209], ["H", 0.6, 0.4285, 0.2352], ["H", 0.4845, 0.4897, 0.9042], ["H", 0.8409, 0.2104, 0.8848], ["H", 0.7467, 0.7062, 0.8744], ["H", 0.2584, 0.2739, 0.8751]]}, "structure_after_r2scan": {"lattice_angstrom": [[11.46, 0.0, 0.0], [-5.73, 9.924, 0.0], [0.0, 0.0, 28.812]], "sites_fractional": [["Mo", 0.1466, 0.6291, 0.049], ["Se", 0.8125, 0.296, 0.9917], ["Se", 0.8149, 0.2966, 0.1065], ["Mo", 0.3133, 0.963, 0.0489], ["Se", 0.9786, 0.6278, 0.9919], ["Se", 0.9803, 0.6298, 0.1068], ["Mo", 0.1478, 0.1294, 0.0484], ["Se", 0.8141, 0.7973, 0.9914], ["Se", 0.8141, 0.797, 0.1067], ["Mo", 0.314, 0.4632, 0.0488], ["Se", 0.9802, 0.1296, 0.9908], ["Se", 0.9816, 0.1306, 0.1053], ["Mo", 0.4804, 0.7963, 0.049], ["Se", 0.1477, 0.4636, 0.9908], ["Se", 0.1473, 0.4629, 0.1066], ["Mo", 0.4805, 0.2959, 0.0491], ["Se", 0.1472, 0.9631, 0.9909], ["Se", 0.1471, 0.9632, 0.1066], ["Mo", 0.6472, 0.63, 0.049], ["Se", 0.3147, 0.2965, 0.991], ["Se", 0.3139, 0.2961, 0.1062], ["Mo", 0.8131, 0.963, 0.0489], ["Se", 0.4809, 0.6301, 0.9912], ["Se", 0.4804, 0.6296, 0.1067], ["Mo", 0.6467, 0.129, 0.0494], ["Se", 0.3135, 0.7962, 0.9913], ["Se", 0.3135, 0.7963, 0.1066], ["Mo", 0.813, 0.4626, 0.0493], ["Se", 0.4806, 0.1294, 0.9913], ["Se", 0.4798, 0.1291, 0.107], ["Mo", 0.9808, 0.7967, 0.0488], ["Se", 0.6461, 0.4623, 0.9915], ["Se", 0.6466, 0.463, 0.107], ["Mo", 0.9811, 0.2973, 0.0485], ["Se", 0.6467, 0.9631, 0.9913], ["Se", 0.6466, 0.9623, 0.107], ["O", 0.0346, 0.2749, 0.5385], ["O", 0.9056, 0.0969, 0.6812], ["B", 0.4399, 0.3009, 0.5436], ["O", 0.1047, 0.049, 0.3571], ["O", 0.6841, 0.247, 0.869], ["B", 0.0789, 0.5757, 0.6864], ["B", 0.412, 0.0394, 0.676], ["B", 0.7847, 0.7244, 0.3488], ["N", 0.7342, 0.9649, 0.624], ["B", 0.7466, 0.1369, 0.7515], ["B", 0.6498, 0.4516, 0.494], ["O", 0.4998, 0.8604, 0.7599], ["O", 0.5659, 0.3271, 0.6585], ["B", 0.3752, 0.2263, 0.3346], ["B", 0.7134, 0.8559, 0.4323], ["B", 0.961, 0.5201, 0.4129], ["O", 0.4908, 0.1944, 0.2352], ["B", 0.3217, 0.9674, 0.327], ["O", 0.2223, 0.2188, 0.865], ["B", 0.8241, 0.2369, 0.2201], ["N", 0.3908, 0.109, 0.34], ["O", 0.1286, 0.1762, 0.7103], ["B", 0.3165, 0.7008, 0.5944], ["O", 0.4949, 0.3242, 0.3558], ["N", 0.8466, 0.1301, 0.2093], ["B", 0.0006, 0.4977, 0.3538], ["N", 0.3865, 0.7595, 0.2562], ["O", 0.9097, 0.1909, 0.6066], ["B", 0.8489, 0.0868, 0.6385], ["O", 0.4815, 0.47, 0.7988], ["B", 0.5005, 0.2082, 0.3682], ["O", 0.4237, 0.7858, 0.5679], ["B", 0.7831, 0.0401, 0.8302], ["B", 0.1319, 0.7192, 0.8863], ["B", 0.4951, 0.1162, 0.5262], ["O", 0.9698, 0.4838, 0.7115], ["O", 0.944, 0.4039, 0.3903], ["O", 0.0268, 0.6153, 0.3774], ["B", 0.5765, 0.1452, 0.2302], ["O", 0.5796, 0.7184, 0.2513], ["O", 0.3425, 0.6468, 0.6325], ["N", 0.2054, 0.3154, 0.2178], ["O", 0.48, 0.3582, 0.7317], ["O", 0.5937, 0.599, 0.7316], ["O", 0.2703, 0.1449, 0.2187], ["B", 0.6654, 0.8285, 0.6433], ["N", 0.449, 0.1829, 0.5576], ["O", 0.0536, 0.6312, 0.6486], ["B", 0.5457, 0.4709, 0.8383], ["B", 0.3443, 0.867, 0.4534], ["O", 0.0372, 0.3204, 0.7097], ["O", 0.6811, 0.8487, 0.386], ["O", 0.9313, 0.3866, 0.5059], ["B", 0.8178, 0.3467, 0.8745], ["O", 0.7179, 0.7503, 0.452], ["O", 0.801, 0.6456, 0.8965], ["O", 0.4163, 0.9321, 0.6968], ["O", 0.9295, 0.3584, 0.2392], ["O", 0.8707, 0.9974, 0.843], ["B", 0.7399, 0.9393, 0.3504], ["B", 0.6768, 0.6439, 0.5984], ["O", 0.0202, 0.0799, 0.7794], ["B", 0.921, 0.1704, 0.3302], ["O", 0.448, 0.9778, 0.4319], ["B", 0.406, 0.0659, 0.8336], ["O", 0.2048, 0.6083, 0.7009], ["B", 0.1305, 0.119, 0.7513], ["B", 0.5174, 0.9556, 0.7271], ["B", 0.9408, 0.1012, 0.2099], ["O", 0.4885, 0.9991, 0.5395], ["O", 0.495, 0.0333, 0.8543], ["O", 0.6374, 0.072, 0.7227], ["O", 0.8709, 0.2437, 0.3108], ["O", 0.3661, 0.806, 0.4907], ["B", 0.2722, 0.7022, 0.8319], ["O", 0.536, 0.1694, 0.4826], ["O", 0.7076, 0.0512, 0.8648], ["B", 0.8355, 0.5714, 0.5873], ["B", 0.3969, 0.7875, 0.7881], ["O", 0.6033, 0.5354, 0.6279], ["O", 0.7711, 0.0724, 0.7859], ["B", 0.944, 0.3571, 0.7221], ["O", 0.6971, 0.6875, 0.3122], ["B", 0.9908, 0.0248, 0.8232], ["N", 0.4409, 0.3799, 0.2297], ["O", 0.7546, 0.642, 0.3862], ["B", 0.5412, 0.662, 0.7066], ["O", 0.2167, 0.815, 0.4379], ["O", 0.7798, 0.6469, 0.5724], ["O", 0.0531, 0.2087, 0.3208], ["O", 0.6737, 0.4918, 0.8359], ["O", 0.9229, 0.3243, 0.8793], ["O", 0.7466, 0.4246, 0.5114], ["O", 0.0382, 0.0734, 0.2127], ["O", 0.0161, 0.4827, 0.3085], ["O", 0.4747, 0.445, 0.879], ["B", 0.6575, 0.7677, 0.2899], ["N", 0.4053, 0.1382, 0.705], ["O", 0.2821, 0.7977, 0.7993], ["O", 0.3332, 0.3133, 0.5599], ["B", 0.1385, 0.1631, 0.3329], ["O", 0.1906, 0.6725, 0.5804], ["O", 0.5756, 0.2012, 0.4033], ["O", 0.6949, 0.8948, 0.3062], ["B", 0.3532, 0.1117, 0.753], ["O", 0.8493, 0.4786, 0.8756], ["O", 0.0611, 0.8633, 0.4024], ["O", 0.8429, 0.0651, 0.3589], ["O", 0.0927, 0.79, 0.9036], ["B", 0.7684, 0.0153, 0.5007], ["B", 0.4047, 0.2403, 0.227], ["O", 0.2771, 0.1404, 0.6153], ["O", 0.7652, 0.465, 0.6171], ["O", 0.4141, 0.0449, 0.6286], ["B", 0.0265, 0.2297, 0.5826], ["O", 0.1845, 0.6501, 0.8679], ["B", 0.3815, 0.1221, 0.6013], ["O", 0.0762, 0.9959, 0.8466], ["B", 0.2456, 0.2252, 0.592], ["B", 0.2057, 0.0953, 0.8561], ["O", 0.7386, 0.969, 0.4562], ["O", 0.9035, 0.8451, 0.3441], ["B", 0.1736, 0.1798, 0.2158], ["O", 0.3582, 0.5478, 0.2319], ["B", 0.3166, 0.6237, 0.6786], ["B", 0.0211, 0.9174, 0.3679], ["O", 0.4047, 0.6068, 0.7058], ["O", 0.6257, 0.7851, 0.6866], ["O", 0.9173, 0.536, 0.4539], ["B", 0.0707, 0.636, 0.6015], ["B", 0.6288, 0.1108, 0.8626], ["B", 0.719, 0.8913, 0.5806], ["O", 0.3095, 0.0675, 0.8593], ["O", 0.8125, 0.1492, 0.5062], ["O", 0.2335, 0.1003, 0.7657], ["O", 0.7053, 0.2366, 0.2161], ["O", 0.7473, 0.9269, 0.5357], ["N", 0.6586, 0.7567, 0.6005], ["B", 0.9228, 0.2684, 0.5175], ["B", 0.7155, 0.6405, 0.4309], ["O", 0.5285, 0.4024, 0.516], ["O", 0.9643, 0.6104, 0.5736], ["O", 0.4282, 0.095, 0.7865], ["N", 0.5421, 0.009, 0.2401], ["O", 0.1269, 0.2181, 0.6035], ["O", 0.3347, 0.9258, 0.2843], ["B", 0.5214, 0.1125, 0.4397], ["O", 0.3797, 0.6857, 0.8193], ["B", 0.7725, 0.538, 0.8693], ["B", 0.9416, 0.3614, 0.2855], ["O", 0.8274, 0.2722, 0.7441], ["B", 0.5198, 0.4768, 0.7535], ["O", 0.2715, 0.2445, 0.3212], ["B", 0.424, 0.9, 0.2604], ["B", 0.6451, 0.4434, 0.6353], ["B", 0.1719, 0.8485, 0.3983], ["B", 0.4842, 0.2799, 0.6966], ["O", 0.6729, 0.5263, 0.4555], ["B", 0.425, 0.8638, 0.5318], ["B", 0.3417, 0.4214, 0.2267], ["B", 0.8629, 0.4466, 0.4903], ["B", 0.4449, 0.6776, 0.2456], ["B", 0.023, 0.1975, 0.7002], ["O", 0.2385, 0.8702, 0.3574], ["H", 0.2859, 0.7009, 0.2616], ["H", 0.6129, 0.9871, 0.2289], ["H", 0.1338, 0.3424, 0.2166], ["H", 0.5377, 0.4492, 0.2369], ["H", 0.5231, 0.4472, 0.9068], ["H", 0.8964, 0.232, 0.8862], ["H", 0.7577, 0.6958, 0.8878], ["H", 0.3121, 0.2925, 0.8719]]}, "definitions": "The barrier for holes is the channel's valence edge less the insulator's, and that for electrons is the insulator's conduction edge less the channel's. By our own rule, the glass's valence edge passes over one filled level for every 20 anions, which in oxides usually puts it 0.2 to 0.7 eV under the highest, and with nitrogen can put it further. Its conduction edge passes over up to as many empty levels that are spread over fewer than ten atoms.", "notes_on_the_results": {"caveats": ["The barriers rest on the dipoles of the film's faces, which the potential and the assumed amount of hydrogen set, and the standard errors leave that out. The potential feels no long-range field, and nothing keeps a film unpolarised. So a stack's barriers are for the film's middle, between faces whose own can differ by up to 1 eV in the stacks that count. An insulator that is grown on a sheet may meet it quite differently, and its screening of the sheet's gap isn't included."]}, "run_times": ["r²SCAN and HSE06 on the channel in our DFT code, 2 runs (3 to 12 atoms): 10 to 58 s each on 16 vCPUs (AMD EPYC).", "melt, quench and vibrations of the glass with PET-MAD, 6 runs (136 atoms): 3,116 to 3,662 s each on 4 vCPUs (AMD EPYC).", "r²SCAN relaxation of the glass in our DFT code, 6 runs (136 atoms): 267 to 614 s each on 16 vCPUs (AMD EPYC).", "levels of the glass in our DFT code, once with HSE06 and twice with dielectric-dependent PBE0, 6 runs (136 atoms): 263 to 459 s each on 16 vCPUs (AMD EPYC, Intel Xeon).", "melt and quench of the film with PET-MAD, 16 runs (172 atoms): 2,435 to 3,441 s each on 4 vCPUs (AMD EPYC).", "relaxation of the sheet on the film with PET-MAD and D3, 16 runs (208 atoms): 508 to 1,264 s each on 4 vCPUs (AMD EPYC).", "r²SCAN+rVV10 relaxation of the stack in our DFT code, 16 runs (208 atoms): 75 to 207 s each on 16 vCPUs (AMD EPYC, Intel Xeon)."]}